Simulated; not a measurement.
{"formula": "Ca2Cu2Sn3", "space_group": "Cmcm", "property": "orbital make-up of the electronic states", "method": {"name": "r²SCAN, with Löwdin's projections of the states", "program": "our DFT code", "known_error": "In our tests on 61 crystals, our DFT code and VASP agreed within 0.05 eV on a centre and 1 point on a share nine times in ten, but another choice of orbitals often changes a share by 10 to 60% of itself, and typically moves a centre by 0.1 eV, or by 0.3 for an early metal's d and 0.7 for a metal's p."}, "notes": ["Our DFT code projects the states on free atoms' orbitals, made orthogonal by Löwdin's method, and our own script averages over energy, so counts and shares are approximate.", "A shell's centre is the mean energy of the middle 80% of its filled states, over all its element's atoms, and its marks are the means around their 10% and 90% points. Its count includes its share of the bonds, so a formally empty shell has one too.", "Energies are from the Fermi level, and states are counted down to −12 eV, or −17 for Sn 5s and Sn 5p. A shell may have gaps between its marks, so its centre is a mean and needn't be a level. Weight in a distant band can pull a mark far out, and the centre too.", "Densities of states are of both spins, and are converged to about 5%, except beside narrow peaks and in dips. Those at the Fermi level are averaged over about 0.1 eV, so beside a steep edge they take in its tail.", "The rest of the states lies in shells that aren't named, such as most elements' outer s, or in no orbital, as between the atoms. Most metals' empty p shells aren't projected on, so their neighbours' counts and shares take in part of that weight.", "The empty d shell of Ca is projected on for the shares, and not for the counts.", "The d shell of Ca is wide enough to take in part of the neighbours' states, so its weight at the Fermi level can be too high.", "These states are calculated without spin–orbit coupling, which would split Sn 5p."], "values": {"filled_shells": {"Cu 3d": {"electrons_per_atom": 9.8, "centre_eV": -2.91, "lower_mark_eV": -3.6, "upper_mark_eV": -2.1}, "Sn 5s": {"electrons_per_atom": 1.6, "centre_eV": -7.37, "lower_mark_eV": -9.4, "upper_mark_eV": -2.7}, "Sn 5p": {"electrons_per_atom": 3.5, "centre_eV": -2.35, "lower_mark_eV": -5.4, "upper_mark_eV": -0.5}}, "states_at_the_fermi_level_per_eV_per_atom": 0.35, "mean_states_per_eV_per_atom_in_ranges_from_the_fermi_level": {"−1.5 to 0 eV": 0.53, "−0.3 to 0 eV": 0.4, "0 to 0.3 eV": 0.29, "0 to 1.5 eV": 0.24}, "shares_at_the_fermi_level_percent": {"Sn 5p": 53, "Ca 3d": 27, "Cu 3d": 10, "Sn 5s": 3, "the rest": 7}, "states_at_the_fermi_level_per_eV_per_atom_of_its_element": {"Ca 3d": 0.34, "Cu 3d": 0.12, "Sn 5s": 0.026, "Sn 5p": 0.44}}, "structure": {"cell": {"a": 4.581, "b": 19.59, "c": 7.199}, "sites": [["Ca", "4c", 0, 0.0483, 0.25], ["Ca", "4c", 0, 0.8378, 0.25], ["Cu", "8f", 0, 0.3036, 0.5677], ["Sn", "4c", 0, 0.2237, 0.25], ["Sn", "8f", 0, 0.43, 0.0548]], "relaxed_in": "r²SCAN", "starting_structure": "a calculated one from the Alexandria database"}, "ground_state": {"method": "r²SCAN", "program": "our DFT code", "energy_above_hull_meV_per_atom": 42, "magnetic_order": "none"}, "notes_on_the_results": {"notes": ["Within 1.5 eV of the Fermi level the density of states, per eV and atom and averaged over about 0.1 eV, is highest (0.69) at −0.80 eV. Within 1.5 eV of the Fermi level it is lowest (0.17) at +1.05 eV."]}, "run_times": {"this_property": ["Our DFT code, r²SCAN single point with density of states, 2 runs (14 atoms, 320 k-points, 2,025-point k-mesh for the density of states): 66 to 68 s each on 16 vCPUs (AMD EPYC).", "Of these, the runs added for the analysis of the shells (methods run: r²SCAN) used 18 vCPU-minutes.", "Of these, the runs added for the analysis of the Fermi level (methods run: r²SCAN) used 18 vCPU-minutes.", "A calculation may also rest on runs that weren't added for it."]}}